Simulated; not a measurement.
{"formula": "CsLiBaI4", "space_group": "P2_1/m", "property": "orbital make-up of the electronic states", "method": {"name": "r²SCAN+rVV10, with Löwdin's projections of the states", "program": "our DFT code", "known_error": "In our tests on 61 crystals, our DFT code and VASP agreed within 0.05 eV on a centre and 1 point on a share nine times in ten, but another choice of orbitals often changes a share by 10 to 60% of itself, and typically moves a centre by 0.1 eV, or by 0.3 for an early metal's d and 0.7 for a metal's p."}, "notes": ["Our DFT code projects the states on free atoms' orbitals, made orthogonal by Löwdin's method, and our own script averages over energy, so counts and shares are approximate.", "A shell's centre is the mean energy of the middle 80% of its filled states, over all its element's atoms, and its marks are the means around their 10% and 90% points. Its count includes its share of the bonds, so a formally empty shell has one too.", "Energies are from the valence-band top, and states are counted down to −17 eV. A shell may have gaps between its marks, so its centre is a mean and needn't be a level. Weight in a distant band can pull a mark far out, and the centre too.", "The shares of the highest filled and the lowest empty state are means over any states that are degenerate with them. Those within 0.3 eV can differ, since a flatter band nearby can outweigh that state.", "The rest of the states lies in shells that aren't named, such as most elements' outer s, or in no orbital, as between the atoms. Most metals' empty p shells aren't projected on, so their neighbours' counts and shares take in part of that weight.", "The empty d shell of Ba is projected on for the shares, and not for the counts.", "The empty d shell of Cs isn't projected on, so the other atoms' shares take in part of that weight.", "The d shell of Ba is wide enough to take in part of the neighbours' states, so its weight in the filled states can be too high.", "These states are calculated without spin–orbit coupling, which would split Ba 5p, Cs 5p and I 5p.", "The remaining notes are on the crystal's structure and ground state.", "The gap of a halide in r²SCAN+rVV10 is typically 25 to 35% too narrow, by our tests.", "With spin–orbit coupling a gap in r²SCAN+rVV10 is usually too narrow, so it needn't be nearer the real one than the gap without."], "values": {"filled_shells": {"Cs 5p": {"electrons_per_atom": 6.0, "centre_eV": -7.43, "lower_mark_eV": -7.5, "upper_mark_eV": -7.4}, "Ba 5p": {"electrons_per_atom": 6.0, "centre_eV": -12.42, "lower_mark_eV": -12.6, "upper_mark_eV": -11.5}, "I 5p": {"electrons_per_atom": 5.7, "centre_eV": -1.23, "lower_mark_eV": -2.1, "upper_mark_eV": -0.5}}, "shares_within_0.3_eV_of_the_valence_band_top_percent": {"I 5p": 97, "Ba 5d": 1, "the rest": 2}, "shares_within_0.3_eV_of_the_conduction_band_bottom_percent": {"Ba 5d": 74, "I 5p": 3, "the rest": 23}, "shares_of_the_highest_filled_state_percent": {"I 5p": 97, "Ba 5d": 2, "the rest": 1}, "shares_of_the_lowest_empty_state_percent": {"Ba 5d": 74, "I 5p": 2, "the rest": 24}}, "structure": {"cell": {"a": 7.654, "b": 7.997, "c": 10.451, "beta": 110.33}, "sites": [["Cs", "2e", 0.2487, 0.25, 0.4373], ["Li", "2e", 0.7122, 0.25, 0.8076], ["Ba", "2e", 0.271, 0.25, 0.9463], ["I", "2e", 0.902, 0.25, 0.6349], ["I", "2e", 0.9157, 0.25, 0.077], ["I", "4f", 0.4727, 0.5084, 0.7686]], "relaxed_in": "r²SCAN+rVV10", "starting_structure": "a calculated one from the Alexandria database"}, "ground_state": {"method": "r²SCAN+rVV10", "program": "our DFT code", "energy_above_hull_meV_per_atom": 22, "magnetic_order": "none"}, "notes_on_the_results": {"notes": ["The highest energy at which Cs 5p holds most of the states is −7.38 eV, and the next band begins 4.65 eV above that. The highest energy at which Ba 5p holds most of the states is −12.33 eV, and the next band begins 0.60 eV above that."]}, "run_times": {"this_property": ["Our DFT code, r²SCAN+rVV10 single point with density of states, 2 runs (14 atoms, 48 k-points, 336-point k-mesh for the density of states): 64 s to 1.7 min each on 16 vCPUs (Intel Xeon).", "Of these, the runs added for the analysis of the shells (methods run: r²SCAN+rVV10) used 17 vCPU-minutes.", "Of these, the runs added for the analysis of the band edges (methods run: r²SCAN+rVV10) used 27 vCPU-minutes.", "A calculation may also rest on runs that weren't added for it."]}}